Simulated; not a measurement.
{"formula": "La3InAl2", "space_group": "P-3m1", "property": "relaxed structure and formation energy", "method": {"name": "r²SCAN", "program": "dft", "known_error": "On alloys and other crystals with few anions or none in our tests, it missed measured formation enthalpies by 0.05 eV per atom and volumes by 1.5% on average. Its competing phases and elements may have used any of our builds. Put on one zero, their energies agreed within 0.13 meV per atom in nine of ten, but about one magnetic run in fifty ended in another state."}, "notes": ["A learned potential took the relaxation's first steps, and DFT finished it. No distortion of lower symmetry was looked for, except any that an order of spins or orbitals brings, so the crystal may be unstable against one.", "The hull is built from a list of measured and predicted phases of these elements, in the same method. Most of those were relaxed by a learned potential and then loosely by DFT, which in a few left the potential's cell as it was.", "The states at the Fermi level are averaged over about 0.1 eV.", "A label such as La1 counts that element's sites, in the structure's order.", "The formation energy is relative to double hcp La, tetragonal In and fcc Al.", "Our list of phases has no other structure of this formula, so none was compared."], "structure": {"cell": {"a": 5.466, "c": 13.395}, "sites": [["La", "2c", 0, 0, 0.2442], ["La", "2d", "1/3", "2/3", 0.0782], ["La", "2d", "1/3", "2/3", 0.5835], ["In", "2d", "1/3", "2/3", 0.3315], ["Al", "1a", 0, 0, 0], ["Al", "1b", 0, 0, 0.5], ["Al", "2d", "1/3", "2/3", 0.8322]], "relaxed_in": "r²SCAN", "before_relaxation": {"source": "a calculated one from the Alexandria database", "space_group": "P-3m1", "cell": {"a": 5.449, "c": 13.388}, "sites": [["La", "2c", 0, 0, 0.2434], ["La", "2d", "1/3", "2/3", 0.0777], ["La", "2d", "1/3", "2/3", 0.5837], ["In", "2d", "1/3", "2/3", 0.3312], ["Al", "1a", 0, 0, 0], ["Al", "1b", 0, 0, 0.5], ["Al", "2d", "1/3", "2/3", 0.8324]]}}, "values": {"formation_energy_eV_per_atom": -0.459, "energy_above_hull_meV_per_atom": 72, "cohesive_energy_eV_per_atom": 4.02, "band_gap_eV": 0.0, "states_at_fermi_level_per_eV_per_atom": 0.3, "unenhanced_sommerfeld_coefficient_mJ_per_K2_per_mol_of_atoms": 0.71, "density_g_per_cm3": 5.61, "volume_Å3_per_atom": 28.88, "magnetic_order": "none", "dimensions_of_bonding": 3, "is_polar": false, "nearest_neighbours_Å": {"La–Al": 3.27, "La–In": 3.35}, "neighbours": {"La1": "5 Al (1 at 3.27, 3 at 3.32 and 1 at 3.43 Å), 3 In at 3.37 Å and 6 La (3 at 3.86 and 3 at 3.91 Å)", "La2": "7 Al (1 at 3.30, 3 at 3.33 and 3 at 3.38 Å), 1 In at 3.39 Å and 6 La (3 at 3.79 and 3 at 3.86 Å)", "La3": "4 Al (1 at 3.33 and 3 at 3.35 Å), 4 In (3 at 3.35 and 1 at 3.38 Å) and 6 La (3 at 3.87 and 3 at 3.91 Å)", "In": "8 La at 3.35 to 3.39 Å", "Al1": "8 La (2 at 3.27 and 6 at 3.33 Å) [cube]", "Al2": "8 La (6 at 3.35 and 2 at 3.43 Å)", "Al3": "8 La at 3.30 to 3.38 Å"}, "shortest_distances_of_other_pairs_Å": {"In–Al": 3.84, "Al–Al": 3.87}, "lowest_mixture_of_other_formulas": [{"formula": "LaAl", "space_group": "Cmcm", "share_of_atoms": 0.667, "formation_energy_eV_per_atom": -0.466, "structure_is_from": "the Materials Project"}, {"formula": "LaIn", "space_group": "I4/mmm", "share_of_atoms": 0.333, "formation_energy_eV_per_atom": -0.66, "structure_is_from": "our own calculations"}], "energy_above_that_mixture_meV_per_atom": 72}, "notes_on_the_results": {"notes": ["No lower state came from starting with parallel spins."]}, "run_times": {"relaxation_and_ground_state": ["The learned potential PET-MAD, first guess at the structure, which DFT may not use (12 atoms): 13 s on 4 vCPUs (AMD EPYC).", "r²SCAN single point, 5 runs (12 atoms): from 15 s (144 k-points, light settings) to 27 s (144 k-points, spin-polarised, light settings) on 4 vCPUs, summing to 1.8 min.", "r²SCAN relaxation (12 atoms, 144 k-points, 5 steps): 13 s on 16 vCPUs (AMD EPYC).", "r²SCAN single point with band energies (12 atoms, 144 k-points, bands at 69 k-points): 13 s on 16 vCPUs (AMD EPYC).", "Together these used 15 vCPU-minutes."]}}